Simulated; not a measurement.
{"formula": "Co2C", "space_group": "Pnnm", "property": "shifts of the vibrations at Γ with pressure", "method": {"name": "harmonic modes at Γ, from force constants by displacements in r²SCAN, in cells with 2% less and more volume, with the shape and atoms relaxed, in the same magnetic order", "program": "The DFT code, with our own scripts for the modes and their slopes", "known_error": "In our only test on a metal, Sb, the slope was nearly twice the measured one, while in 14 insulators without moments, half of 62 measured slopes, all under 10 cm⁻¹ per GPa, were met within 0.4."}, "notes": ["A Grüneisen parameter is −d ln ν/d ln V, and a slope is that times the frequency over the bulk modulus, both at zero pressure and 0 K.", "In our tests, two codes' Grüneisen parameters differed by up to 0.15 for lines above 170 cm⁻¹, and mostly by up to 0.4 for those from 90 to 150, and none under 90 was compared. For a line near 90 cm⁻¹ that pressure softens fast, they were −5.9 and −4.4.", "The k-points can move a metal's low modes far: in our tests a denser mesh raised one by half in one metal, and made a large imaginary one real in another.", "The remaining notes are on the crystal's structure and ground state.", "r²SCAN puts the magnetic metals Cr, Fe and Co too low in energy beside many of their compounds, so one that has been made can seem unstable, most of all where that element is among its competing phases.", "r²SCAN can give a metal moments that are too large, or that the real one lacks, and can choose the wrong order."], "caution": "Some of these results are doubtful; see the notes after them.", "structure": {"cell": {"a": 4.293, "b": 4.41, "c": 2.855}, "sites": [["Co", "4g", 0.2591, 0.3469, 0], ["C", "2a", 0, 0, 0]], "relaxed_in": "r²SCAN", "starting_structure": "a measured one from the Crystallography Open Database"}, "values": {"highest_mode_slope_cm-1_per_GPa": 3.5, "highest_mode_gruneisen_parameter": 1.24, "least_gruneisen_parameter_of_modes_from_50_cm-1": 0.03, "modes": [{"frequency_cm-1": 138, "symmetry": "Ag", "allowed_in": "Raman", "gruneisen_parameter": 3.2, "slope_cm-1_per_GPa": 1.8, "kinetic_energy_and_motion": "Co 100%"}, {"frequency_cm-1": 207, "symmetry": "B2u", "allowed_in": "infrared", "gruneisen_parameter": 0.03, "slope_cm-1_per_GPa": 0.0, "kinetic_energy_and_motion": "Co 93%"}, {"frequency_cm-1": 207, "symmetry": "Au", "allowed_in": "neither Raman nor infrared", "gruneisen_parameter": 1.27, "slope_cm-1_per_GPa": 1.1, "kinetic_energy_and_motion": "Co 91%"}, {"frequency_cm-1": 212, "symmetry": "B3u", "allowed_in": "infrared", "gruneisen_parameter": 3.3, "slope_cm-1_per_GPa": 2.9, "kinetic_energy_and_motion": "Co 90%"}, {"frequency_cm-1": 226, "symmetry": "B3g", "allowed_in": "Raman", "gruneisen_parameter": 1.2, "slope_cm-1_per_GPa": 1.1, "kinetic_energy_and_motion": "Co 100%"}, {"frequency_cm-1": 227, "symmetry": "B1g", "allowed_in": "Raman", "gruneisen_parameter": 3.52, "slope_cm-1_per_GPa": 3.3, "kinetic_energy_and_motion": "Co 100%"}, {"frequency_cm-1": 248, "symmetry": "B2g", "allowed_in": "Raman", "gruneisen_parameter": 2.03, "slope_cm-1_per_GPa": 2.1, "kinetic_energy_and_motion": "Co 100%"}, {"frequency_cm-1": 301, "symmetry": "Ag", "allowed_in": "Raman", "gruneisen_parameter": 1.68, "slope_cm-1_per_GPa": 2.1, "kinetic_energy_and_motion": "Co 100%"}, {"frequency_cm-1": 396, "symmetry": "B1g", "allowed_in": "Raman", "gruneisen_parameter": 1.47, "slope_cm-1_per_GPa": 2.4, "kinetic_energy_and_motion": "Co 100%"}, {"frequency_cm-1": 452, "symmetry": "B3u", "allowed_in": "infrared", "gruneisen_parameter": 5.36, "slope_cm-1_per_GPa": 9.9, "kinetic_energy_and_motion": "C 90%; stretches Co–C"}, {"frequency_cm-1": 562, "symmetry": "B2u", "allowed_in": "infrared", "gruneisen_parameter": 1.25, "slope_cm-1_per_GPa": 2.9, "kinetic_energy_and_motion": "C 86%; stretches Co–C"}, {"frequency_cm-1": 635, "symmetry": "B3u", "allowed_in": "infrared", "gruneisen_parameter": 1.85, "slope_cm-1_per_GPa": 4.8, "kinetic_energy_and_motion": "C 91%; stretches Co–C"}, {"frequency_cm-1": 658, "symmetry": "Au", "allowed_in": "neither Raman nor infrared", "gruneisen_parameter": 1.37, "slope_cm-1_per_GPa": 3.7, "kinetic_energy_and_motion": "C 91%; stretches Co–C"}, {"frequency_cm-1": 668, "symmetry": "B2u", "allowed_in": "infrared", "gruneisen_parameter": 1.69, "slope_cm-1_per_GPa": 4.6, "kinetic_energy_and_motion": "C 98%; stretches Co–C"}, {"frequency_cm-1": 688, "symmetry": "B1u", "allowed_in": "infrared", "gruneisen_parameter": 1.24, "slope_cm-1_per_GPa": 3.5, "kinetic_energy_and_motion": "C 91%; stretches Co–C"}], "bulk_modulus_GPa": 244, "percent_change_of_axes_for_1_percent_of_volume": {"a": 0.3, "b": 0.42, "c": 0.28}}, "ground_state": {"method": "r²SCAN", "program": "dft", "energy_above_hull_meV_per_atom": 251, "magnetic_order": "antiferromagnetic"}, "notes_on_the_results": {"notes": ["If it's really a metal, free electrons largely hide the infrared lines.", "A separate calculation of its harmonic spectrum, by frozen waves, found no imaginary mode at its own wavevectors."]}, "run_times": {"this_property": ["r²SCAN relaxation in a fixed cell, 6 runs (6 atoms, 1,536 k-points, spin-polarised): from 19 s (1 step) to 29 s (3 steps) on 16 vCPUs (AMD EPYC), summing to 2.4 min.", "r²SCAN finite-difference Γ-point phonons with their ground state, 3 runs (6 atoms, 1,536 k-points, spin-polarised): 9.4 to 12 min each on 16 vCPUs (AMD EPYC), summing to 32 min.", "Together these used 9.2 vCPU-hours."]}}